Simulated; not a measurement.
{"formula": "Ag2CO3", "space_group": "P2_1/m", "property": "point defect", "of": {"defect": "interstitial Li"}, "method": {"name": "r²SCAN supercell at one k-point, searched from several starting structures in PBEsol, corrected for its size, and set against HSE06's band edges", "program": "VASP 6.6.1, with our DFT code for the band edges and the permittivity, and pydefect 0.10.1 for the correction"}, "notes": ["Charges from +1 to −1 were calculated, in a supercell of 72 atoms whose images lie 9.8 Å apart. There, at one mean-value k-point, away from Γ, VASP relaxed seven defect structures with PBEsol, and then, with r²SCAN, the best at each charge that the defect held. A relaxation stops, often at its first step in the second functional, once it is predicted to gain under 4 meV more in the first or 8 meV in the second, and that gain is counted. One that runs out of steps may have up to 50 meV left. The size correction (after Kumagai and Oba) uses a static permittivity taken as 8.9 to 16.7 by axis. In our DFT code's perturbation theory with r²SCAN a polar vibration is too near zero in frequency to fix the permittivity, and that vibration is taken as real and very soft.", "Only its likeliest places were calculated, so a lower one may have been missed. Only the nearest neighbours are listed, so longer bonds may be left out.", "The remaining notes are on the crystal's structure and ground state.", "r²SCAN puts Cu's and Ag's filled d levels too high, so such a compound's gap is typically 0.8 to 1.5 eV too narrow, and can close."], "caution": "Some of these results are doubtful; see the notes after them.", "values": {"host_band_gap_eV": 1.88, "stable_charges": [1], "further_charges_may_be_stable": true, "transition_levels": [], "formation_energy_with_fermi_level_at_valence_band_top_eV": {"+1": 0.93}, "formation_energy_with_fermi_level_in_mid_gap_eV": 1.87, "growth_for_these_energies": {"chemical_potentials_from_elements_at_0_K_eV": {"Li": -3.52}, "in_equilibrium_with": ["elemental Ag", "solid CO₂ from the Materials Project", "solid Li₂CO₃ from the Materials Project"]}}, "structure": {"cell": {"a": 3.182, "b": 9.643, "c": 4.901, "beta": 93.57}, "sites": [["Ag", "4f", 0.2359, 0.0716, 0.2007], ["C", "2e", 0.7958, 0.25, 0.715], ["O", "2e", 0.9721, 0.25, 0.9607], ["O", "4f", 0.2915, 0.6348, 0.4066]], "relaxed_in": "r²SCAN", "starting_structure": "a measured one from the Crystallography Open Database"}, "ground_state": {"method": "r²SCAN", "program": "our DFT code", "energy_above_hull_meV_per_atom": 0, "magnetic_order": "none"}, "notes_on_the_results": {"notes": ["Aligned by the mean electrostatic potential, HSE06's valence-band top lies 0.78 eV below r²SCAN's, and its conduction-band bottom 0.30 eV above r²SCAN's, whose gap is 0.80 eV with the supercell's settings. Unless it is said below, a deep level stays put while those edges move, so its depth changes by that edge's shift.", "At a charge of +1, it has 3 O at 1.84 to 1.87 Å. At a charge of −1, it has 3 O at 1.88 to 1.91 Å and 1 C at 2.21 Å, and one Ag atom has moved 0.8 Å off its site.", "By these energies the crystal can't form from O₂ at 1000 K and 1 bar (−1.10 eV for O), so the growth that needs the least of that gas is taken, whether or not it is the best. From its element at 0 K, whatever else that would form, it costs 3.52 eV less.", "At a charge of −1 the defect has more electrons than its kind usually holds. The extra electrons may be trapped on the host's atoms beside it, and no run shows whether they would be lower if trapped far away.", "These further numbers aren't settled. A state at a charge of 0 isn't counted, since a carrier might trap itself more deeply. If it is counted, then by r²SCAN's own states, at +1, 0 and −1, (+1/0) lies 0.07 eV inside the conduction band. At a charge of 0 the search for a trapped electron found one that is bound by 0.22 eV, but only 15% of it lies on its leading atom. The distortion that traps the electron costs 0.87 eV, so that its light would peak at 0.78 eV.", "A charge more negative than 0 would be unusual for this defect, and isn't counted. Whether a charge more negative than +1 is stable isn't known, since that turns on an energy that this method can't give.", "These numbers aren't settled, and are only for information. With the Fermi level at the valence-band top, the formation energy came out at 4.24 eV at a charge of −1. Counted from the valence-band top, the runs put the level (+1/−1) at 1.66 eV."], "on_the_method": {"known_error": "This sort of defect wasn't checked systematically, but donors' levels deeper than 0.1 eV were 0.4 eV from measured ones on average, and anion vacancies' 0.6 eV; formation energies were 0.5 eV off for Schottky and Frenkel pairs, nearly all in halides, and a like calculation of neutral oxygen vacancies was 0.8 eV off."}}, "run_times": {"this_property": ["Our DFT code, r²SCAN single point (12 atoms, 56 k-points): 8 s on 4 vCPUs (Intel Xeon 6975P-C).", "Our DFT code, HSE06 single point with band energies (12 atoms, 108 k-points, bands at 5 k-points): 65 s on 16 vCPUs (AMD EPYC).", "Our DFT code, r²SCAN single point with band energies (12 atoms, 135 k-points, bands at 4 k-points): 7 s on 4 vCPUs (Intel Xeon).", "Our DFT code, r²SCAN DFPT Γ-point phonons, permittivity and Born charges with their ground state (12 atoms, 96 k-points, further k-points of its own for the field's response): 5.8 min on 4 vCPUs (Intel Xeon Platinum 8375C).", "Our DFT code, r²SCAN DFPT Γ-point phonons with their ground state (12 atoms, 432 k-points): 5 s on one H100 GPU.", "pydefect, finite-size charge corrections, 10 runs: 2 to 3 s each on 4 vCPUs (AMD EPYC), summing to 25 s.", "Its runs, timed or not, include those on the perfect crystal, and any on an element, but not those behind its hull of competing phases."]}}